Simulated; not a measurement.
{"formula": "CaSnSiO5", "space_group": "C2/c", "property": "Bader charges", "method": {"name": "r²SCAN, with Bader's analysis of the density", "program": "our DFT code", "known_error": "In our tests on over 100 crystals, our DFT code's and VASP's mean charges of an element differed by 0.01 e in the median, and by about 0.3 e at most, in perchlorates, where our DFT code's match a calculation with all the electrons."}, "notes": ["Sites are numbered by element in the order of the structure's list, and are given only where an element's atoms differ by 0.05 e or more.", "A Bader charge is not an oxidation state: in a salt it's usually smaller, and in an alloy it also counts how the atoms share the space.", "Our own script averages the atoms' charges, and gives any maximum of the density on a bond between two like atoms of a non-metal or metalloid to those atoms.", "The values leave out spin–orbit coupling.", "The remaining notes are on the crystal's structure and ground state.", "The gap in r²SCAN is typically 20 to 30% too narrow, by our tests."], "structure": {"cell": {"a": 6.696, "b": 8.902, "c": 7.172, "beta": 113.48}, "sites": [["Ca", "4e", 0, 0.3369, 0.25], ["Sn", "4a", 0, 0, 0], ["Si", "4e", 0, 0.6812, 0.25], ["O", "4e", 0, 0.0876, 0.25], ["O", "8f", 0.1092, 0.2131, 0.628], ["O", "8f", 0.1752, 0.4333, 0.9124]], "relaxed_in": "r²SCAN", "starting_structure": "a measured one from the Crystallography Open Database"}, "values": {"mean_charges_e": {"Ca": 1.65, "Sn": 2.65, "Si": 3.31, "O": -1.52}, "charges_of_unlike_sites_e": {"O1": -1.33, "O2": -1.57, "O3": -1.57}, "mean_basin_volumes_Å3": {"Ca": 12.2, "Sn": 9.6, "Si": 2.8, "O": 14.7}}, "ground_state": {"method": "r²SCAN", "program": "our DFT code", "energy_above_hull_meV_per_atom": 0, "magnetic_order": "none"}, "run_times": {"this_property": ["Our DFT code, r²SCAN single point with Bader charges (16 atoms, 245 k-points): 5 s on 16 vCPUs (AMD EPYC)."]}}